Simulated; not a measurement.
{"formula": "NaLi8NSe3", "space_group": "Pm-3m", "property": "spin–orbit splittings at the band edges", "method": {"name": "r²SCAN with spin–orbit coupling", "program": "dft", "known_error": "In our tests on 11 semiconductors with no atom heavier than tellurium, r²SCAN's split-off energies were typically 5% under the measured ones (in Carrier and Wei, arXiv:cond-mat/0403409), while its gaps are usually too narrow, and its spin splittings have had only one test against measurement (Sakano et al., arXiv:1205.3005)."}, "notes": ["The bands, and so the gap, were made self-consistent with spin–orbit coupling, with no atom moved.", "The crystal has an inversion, which with time reversal keeps every level twofold, so no band's spins are split.", "The remaining notes are on the crystal's structure and ground state.", "The gap in r²SCAN is typically 20 to 30% too narrow, by our tests."], "structure": {"cell": {"a": 5.796}, "sites": [["Na", "1a", 0, 0, 0], ["Li", "8g", 0.2898, 0.2898, 0.2898], ["N", "1b", 0.5, 0.5, 0.5], ["Se", "3d", 0.5, 0, 0]], "relaxed_in": "r²SCAN", "starting_structure": "a calculated one, made by putting other elements into a structure from the Materials Project or the Crystallography Open Database and relaxing it with the learned potential PET-OMat"}, "values": {"r²SCAN_gap_without_the_coupling_eV": 2.76, "r²SCAN_gap_with_the_coupling_eV": 2.71, "valence_top_at": "Γ", "conduction_bottom_at": "Γ", "valence_split_off_energy_eV": 0.15, "valence_spin_splitting_meV": 0, "valence_spin_splitting_coefficient_α_eV_Å": 0, "conduction_spin_splitting_meV": 0, "conduction_spin_splitting_coefficient_α_eV_Å": 0}, "ground_state": {"method": "r²SCAN", "program": "dft", "energy_above_hull_meV_per_atom": 16, "magnetic_order": "none"}, "notes_on_the_results": {"notes": ["Without the coupling, the valence edge at Γ is a threefold level. With it, the edge there is fourfold, counting spins, and a twofold level lies 154 meV lower, which is the split-off energy.", "Without the coupling, the conduction edge isn't a threefold level that lies clear of the other bands, so it gets no split-off energy."]}, "run_times": {"this_property": ["r²SCAN+SOC single point with band energies (13 atoms, 54 k-points, with a search for the band edges over many further k-points): 8 s on 16 vCPUs (Intel Xeon)."]}}